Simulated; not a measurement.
{"material": "amorphous Zn₄₀Ga₂₄Si₂₁Sn₁₅ oxide", "family": "amorphous oxide semiconductors", "design": {"base": "Zn", "second": "Ga", "second_percent": 24, "third": "Sn", "third_percent": 15, "fourth": "Si", "fourth_percent": 21}, "nominal_atomic_percent": {"Ga": 9.68, "O": 59.68, "Si": 8.47, "Sn": 6.05, "Zn": 16.13}, "method": "One cell of this glass, which learned potentials quenched from the melt and DFT then relaxed. One cell's values scatter about the glass's. Springs kept the hot anions from pairing. So fast a quench leaves more disorder than a real glass has, and the composition may really crystallise or unmix. VASP then calculated the cells in r²SCAN+rVV10 at one k-point, without spin. A cell counts as relaxed if no force is over 0.15 eV/Å. A learned potential proposes how the ions follow a strain or a field, and directions in which it slides are pinned. That can leave one cell's modulus a fifth too high. The moduli are Voigt's averages, an upper bound. Neighbours are counted within 1.32 times the cation's usual distance to its three nearest anions, and their means are over the cations. The mean bond length averages each kind of bond's median. The formation energy is from the elements' crystals and molecules, whose runs had their own cutoff and k-meshes, with no correction. The electrons' responses are plain r²SCAN's. ε∞ is from our DFT code, by perturbation theory on a 3×3×3 mesh, with the cells as VASP had relaxed them. The ions' part of κ is VASP's, with Born charges from a finite field at one k-point. The spectrum is VASP's, of independent electrons on a 3×3×3 mesh, with the empty bands raised by HSE06's shift. Tauc's line is fitted where α is 30,000 to 200,000 per cm, and no gap is given where it ends well below the cells' lowest transitions. The index is at 633 nm, from our DFT code's ε∞, with that spectrum's dispersion.", "check_against_measurements": {"summary": "Against measurements on dense films and bulk glasses of oxides and oxynitrides, this method's mean error, and its root-mean-square error in a change, were: density 1% low and 5% (45 cases); Young's modulus 18% low and 21% (29 cases); index 1% high and 3% (34 cases); dielectric constant κ 3% low and 37% (76 cases); Tauc gap 13% low and 23% (31 cases, and 1 with no value). Over amorphous materials of all sorts, they were 1% high and 2% for 50 bond lengths, and 1% high and 13% for 53 coordination numbers. No formation energy or thermal conductivity was compared. Those cases had ε∞ from VASP's finite field at one k-point, so the index and κ with our DFT code's ε∞ haven't been compared with measurements.", "properties": {"density": {"bar": "met", "least_change_taken_as_resolved": "12%"}, "Young's modulus": {"bar": "missed, with an error in a change of 21% (23% among films), against a bar of 11% and 64% for predicting no change", "least_change_taken_as_resolved": "26%"}, "refractive index": {"bar": "missed, with an error in a change of 4.1% among films, against a bar of 3.5% and 19% for predicting no change", "least_change_taken_as_resolved": "7%"}, "dielectric constant κ": {"bar": "missed, with an error in a change of 37% (45% among films), against a bar of 15% and 90% for predicting no change", "least_change_taken_as_resolved": "57%"}, "mean bond length": {"bar": "missed, with an error in a change of 2.7% among films, against a bar of 2% and 22% for predicting no change", "least_change_taken_as_resolved": "4%"}, "mean coordination number": {"bar": "missed, with an error in a change of 13% (15% among films), against a bar of 10% and 69% for predicting no change", "least_change_taken_as_resolved": "17%"}}}, "atoms_in_the_cell": {"Ga": 10, "O": 61, "Si": 9, "Sn": 6, "Zn": 16}, "density_g_per_cm3": 4.594, "youngs_modulus_gpa": 81.499, "mean_coordination": 4.317, "mean_bond_length_angstrom": 1.896, "formation_energy_ev_per_atom": -2.036, "static_dielectric_constant": 9.371, "refractive_index": 1.834, "bulk_modulus_gpa": 71.402, "shear_modulus_gpa": 31.112, "electronic_dielectric_constant": 3.265, "hse06_gap_between_levels_at_gamma_ev": 3.225, "failures": [], "structure_from_the_learned_potential": {"cubic_cell_side_angstrom": 11.041, "positions_angstrom": {"Ga": [[5.634, 1.991, 2.924], [5.377, 10.876, 0.732], [5.641, 5.932, 0.429], [4.648, 5.198, 6.044], [9.237, 7.12, 7.383], [0.984, 4.277, 10.639], [8.771, 7.02, 4.331], [10.115, 4.385, 8.399], [6.48, 5.859, 8.478], [0.992, 0.881, 0.095]], "O": [[10.322, 6.148, 3.887], [7.62, 9.279, 8.629], [1.912, 8.606, 0.979], [0.747, 10.415, 7.167], [1.101, 1.777, 8.147], [0.514, 5.707, 0.771], [7.209, 1.085, 3.135], [1.104, 3.656, 5.784], [10.418, 8.385, 8.155], [10.089, 5.559, 6.951], [1.358, 3.81, 3.06], [10.627, 2.344, 4.394], [6.25, 9.661, 4.941], [7.881, 2.389, 10.672], [0.981, 4.559, 8.759], [7.467, 5.654, 4.117], [5.712, 6.415, 6.932], [0.357, 2.609, 0.018], [2.263, 6.563, 2.95], [6.285, 3.687, 3.164], [3.336, 10.53, 5.432], [3.146, 5.137, 7.072], [8.73, 8.521, 3.259], [2.778, 4.488, 0.199], [0.979, 9.103, 3.397], [1.15, 10.571, 9.747], [5.651, 4.038, 0.107], [9.772, 4.617, 10.189], [7.406, 6.165, 0.935], [4.279, 5.31, 4.265], [9.266, 1.221, 1.407], [8.239, 7.678, 5.972], [6.298, 1.247, 7.202], [5.837, 9.902, 2.333], [4.968, 1.605, 1.306], [3.159, 0.022, 8.181], [2.781, 1.16, 11.008], [3.583, 3.103, 8.889], [8.261, 3.19, 4.854], [2.682, 7.243, 10.019], [9.275, 3.762, 2.254], [6.802, 4.022, 8.79], [6.068, 3.967, 5.903], [5.585, 6.738, 9.843], [3.174, 10.323, 2.472], [7.179, 10.863, 0.27], [9.511, 0.321, 10.063], [2.037, 8.134, 7.37], [4.275, 7.882, 4.106], [9.191, 0.019, 4.173], [11.03, 8.356, 5.633], [0.703, 10.922, 1.571], [3.523, 2.157, 6.379], [4.628, 9.701, 10.602], [5.285, 9.131, 7.571], [5.509, 1.831, 9.861], [4.369, 6.43, 1.697], [4.686, 1.09, 4.183], [2.075, 1.568, 4.315], [8.181, 6.527, 8.778], [9.324, 3.031, 7.478]], "Si": [[3.862, 6.534, 3.336], [1.556, 0.257, 8.319], [6.972, 4.157, 4.589], [0.58, 8.799, 7.069], [8.41, 0.795, 0.083], [6.511, 3.07, 10.077], [3.374, 1.127, 5.151], [1.127, 2.882, 4.311], [1.692, 9.782, 2.114]], "Sn": [[2.322, 6.592, 0.833], [7.535, 10.103, 3.465], [2.175, 3.356, 7.498], [4.485, 9.845, 3.86], [9.048, 1.911, 3.312], [3.836, 2.757, 10.88]], "Zn": [[9.612, 3.123, 0.438], [7.761, 4.91, 2.26], [6.357, 8.169, 6.266], [5.846, 8.733, 9.45], [7.483, 2.695, 7.171], [2.53, 6.433, 8.337], [10.977, 4.919, 2.526], [10.49, 9.749, 4.259], [0.815, 7.29, 4.098], [8.641, 6.064, 10.573], [9.377, 9.805, 9.089], [10.036, 3.796, 5.803], [2.737, 9.329, 10.325], [6.724, 10.604, 7.684], [3.5, 9.463, 7.117], [4.554, 1.501, 8.069]]}}, "structure_relaxed_by_dft": {"cubic_cell_side_angstrom": 11.002, "positions_angstrom": {"Ga": [[5.562, 2.016, 2.895], [5.423, 10.817, 0.699], [5.575, 5.861, 0.399], [4.573, 5.161, 6.0], [9.207, 7.16, 7.363], [1.029, 4.226, 10.625], [8.741, 7.011, 4.331], [10.074, 4.419, 8.388], [6.413, 5.79, 8.397], [0.767, 0.82, 10.997]], "O": [[10.271, 6.096, 3.892], [7.743, 9.313, 8.716], [1.877, 8.581, 0.954], [0.8, 10.375, 7.07], [1.112, 1.742, 8.151], [0.525, 5.661, 0.771], [7.146, 1.115, 3.12], [1.133, 3.649, 5.775], [10.457, 8.35, 8.147], [10.08, 5.597, 6.928], [1.4, 3.76, 3.045], [10.558, 2.419, 4.396], [6.207, 9.648, 4.917], [7.892, 2.343, 10.589], [0.986, 4.541, 8.75], [7.388, 5.68, 4.132], [5.654, 6.387, 6.853], [0.272, 2.619, 0.009], [2.227, 6.554, 2.939], [6.242, 3.708, 3.123], [3.342, 10.445, 5.421], [3.103, 5.107, 7.059], [8.732, 8.543, 3.275], [2.813, 4.429, 0.217], [0.966, 9.082, 3.391], [1.113, 10.416, 9.637], [5.665, 3.972, 0.112], [9.651, 4.702, 10.15], [7.315, 6.224, 0.948], [4.218, 5.243, 4.214], [9.245, 1.28, 1.477], [8.202, 7.712, 5.951], [6.342, 1.217, 7.154], [5.836, 9.857, 2.314], [4.876, 1.549, 1.291], [3.191, 10.988, 8.167], [2.609, 1.115, 10.888], [3.616, 3.072, 8.852], [8.19, 3.216, 4.861], [2.682, 7.217, 9.973], [9.204, 3.807, 2.272], [6.761, 3.958, 8.724], [5.987, 3.927, 5.877], [5.544, 6.681, 9.775], [3.144, 10.281, 2.44], [7.246, 10.81, 0.288], [9.689, 0.33, 10.197], [2.081, 8.082, 7.292], [4.281, 7.826, 4.091], [9.133, 0.067, 4.228], [10.969, 8.302, 5.613], [0.635, 10.868, 1.541], [3.506, 2.115, 6.364], [4.663, 9.632, 10.554], [5.374, 9.103, 7.576], [5.504, 1.744, 9.838], [4.324, 6.409, 1.676], [4.617, 1.084, 4.136], [1.99, 1.488, 4.354], [8.088, 6.533, 8.694], [9.324, 3.06, 7.434]], "Si": [[3.826, 6.492, 3.308], [1.583, 0.217, 8.267], [6.892, 4.17, 4.571], [0.622, 8.757, 7.018], [8.459, 0.812, 0.139], [6.49, 3.011, 10.025], [3.333, 1.082, 5.139], [1.126, 2.859, 4.315], [1.649, 9.759, 2.089]], "Sn": [[2.302, 6.586, 0.819], [7.505, 10.106, 3.468], [2.172, 3.321, 7.493], [4.456, 9.793, 3.816], [8.976, 1.955, 3.35], [3.776, 2.641, 10.828]], "Zn": [[9.525, 3.24, 0.443], [7.715, 4.972, 2.257], [6.303, 8.119, 6.184], [5.937, 8.667, 9.437], [7.498, 2.683, 7.098], [2.49, 6.396, 8.31], [10.96, 4.873, 2.534], [10.414, 9.718, 4.223], [0.801, 7.266, 4.095], [8.509, 6.144, 10.507], [9.532, 9.784, 9.153], [10.017, 3.898, 5.767], [2.763, 9.316, 10.282], [6.814, 10.544, 7.667], [3.578, 9.385, 7.113], [4.594, 1.462, 8.005]]}}, "run_times": ["r²SCAN response to a field in our DFT code, 4 runs (99 to 104 atoms): 26 to 31 s each on one H100."]}